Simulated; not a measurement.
{"formula": "TiNbMoAl", "space_group": "F-43m", "property": "plasma frequency and Fermi velocity", "method": {"name": "r²SCAN", "program": "Our DFT code and BoltzTraP2 26.3.1", "known_error": "In our tests on 28 metals, its plasma frequencies missed the measured ones by 13% in the median and were mostly too high, most of all in the magnets Fe and FeSn, at 1.7 and 2.6 times the measured."}, "notes": ["BoltzTraP2 interpolated the bands from 1661 irreducible k-points. The sums over the Fermi surface are at 300 K, without spin–orbit coupling. The plasma frequency is Drude's, unscreened. All electrons are taken to have one mean free path λ, which isn't calculated. Correlations that make electrons heavier are left out."], "caution": "Some of these results are doubtful; see the notes after them.", "structure": {"cell": {"a": 6.395}, "sites": [["Ti", "4a", 0, 0, 0], ["Nb", "4b", 0.5, 0.5, 0.5], ["Mo", "4c", 0.25, 0.25, 0.25], ["Al", "4d", 0.75, 0.75, 0.75]], "relaxed_in": "r²SCAN", "starting_structure": "a calculated one from the Alexandria database"}, "values": {"plasma_frequency_eV": 1.2, "rms_fermi_velocity_1e5_m_per_s": 3.23, "resistivity_times_mean_free_path_1e-16_ohm_m2": 122}, "ground_state": {"method": "r²SCAN", "program": "our DFT code", "energy_above_hull_meV_per_atom": 47, "magnetic_order": "none"}, "repeats": [{"of": "a sum over the Fermi surface", "report": ["Fermi surface at 300 K, on the structure that our DFT code relaxed, by BoltzTraP2 on VASP's bands in r²SCAN without spin–orbit coupling.", "The plasma frequency is 1.19 eV in all directions. The root-mean-square velocity is 3.22 × 10⁵ m/s. On its own k-mesh and at 300 K, this sum has 0.086 states per eV and atom at the Fermi level.", "With one mean free path for all electrons, the resistivity times that path is 124 × 10⁻¹⁶ Ω m² in all directions.", "Each run chooses its own uniform k-mesh, which here has 64,000 points, so part of any difference from another run may be the mesh's."], "run_times": {"this_calculation": ["BoltzTraP2, band interpolation and Boltzmann transport, 5 runs (4 atoms, 4 bands): from 4 s (47 irreducible k-points) to 32 s (1,661 irreducible k-points) on 4 vCPUs, summing to 52 s."]}}], "notes_on_the_results": {"notes": ["On their own k-mesh, these sums have 0.087 states per eV and atom at the Fermi level.", "In this method it has few carriers, whose number rests on a slight overlap of the bands, so these figures are only rough."]}, "run_times": {"this_property": ["Our DFT code, r²SCAN single point with band energies, 8 runs (4 atoms, 9×9×9 k-mesh): from 4 s (bands at 47 k-points) to 23 s (bands at 320 k-points) on 4 vCPUs (Intel Xeon), summing to 1.8 min.", "Our DFT code, r²SCAN single point with band energies (4 atoms, 9×9×9 k-mesh, bands at 1,661 k-points): 16 s on 16 vCPUs (Intel Xeon).", "BoltzTraP2, band interpolation and Boltzmann transport, 5 runs (4 atoms, 4 bands): from 4 s (47 irreducible k-points) to 36 s (1,661 irreducible k-points) on 4 vCPUs, summing to 60 s.", "Together these used 15 vCPU-minutes."]}}